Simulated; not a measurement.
{"formula": "Ba8FeNb6O24", "space_group": "C2/m", "property": "phonon spectrum", "method": {"name": "harmonic phonons by finite displacements in r²SCAN+U", "program": "Our DFT code for the forces and phonopy 4.13 for the interpolation, with our own scripts for the force constants and sums", "known_error": "In our tests of r²SCAN, 11 of 136 crystals with a measured structure had an imaginary mode, and in 7 crystals whose lowest mode was at 20i to 73i cm⁻¹, VASP's lay within 9 cm⁻¹ of it."}, "notes": ["The force constants are from frozen waves at 8 distinct wavevectors, on a superlattice that is at least 11 Å across.", "Its magnetic state has less symmetry than its space group, as has any distortion that comes with it, which can split modes, and where it makes two kinds of one named point, the softer is listed.", "The LO–TO splitting is from Born charges and ε∞ found by perturbation theory in our DFT code with PBEsol+U, on the crystal as relaxed in PBEsol+U, with a U of 3.5 eV on Fe, so the longitudinal modes and the highest frequency are less sure than the rest.", "The optical frequencies at Γ are without the shift of the longitudinal modes.", "The zone's boundary is listed only where a wave doubles the cell.", "The dispersion's lines are in the reciprocal axes of the conventional cell, and run from Γ up to the wave that doubles the primitive cell. A point with * is interpolated, which is least sure for the lowest branches, and can make a real mode imaginary. At ζ = 0 the longitudinal modes have their shift for that direction. The moments make some equivalent directions unlike. Each line is only one of those, and its indices don't say which. Only the lowest and the highest modes are listed, and … stands for the rest.", "A negative frequency is an imaginary one.", "Wavevectors q are in the reciprocal axes of the conventional cell.", "The remaining notes are on the crystal's structure and ground state.", "In our tests on oxides, the gap in r²SCAN with a U missed measured ones by 0.5 eV on average, and was about as often too wide as too narrow.", "r²SCAN+U can choose the wrong magnetic order, or give one to a crystal that really has none.", "With a U, an order of the d orbitals can distort a crystal far more than it really does."], "caution": "Some of these results are doubtful; see the notes after them.", "values": {"has_imaginary_modes": null, "most_imaginary_frequency_cm-1": null, "most_imaginary_at": null, "highest_frequency_cm-1": null, "optical_frequencies_at_gamma_cm-1": null, "highest_longitudinal_frequency_at_gamma_cm-1": null, "frequencies_at_zone_boundary_cm-1": null, "dispersion_cm-1": null, "density_of_states": null, "mean_frequency_cm-1": null, "zero_point_energy_meV_per_atom": null, "vibrational_entropy_J_per_K_mol_atoms": null, "isochoric_heat_capacity_J_per_K_mol_atoms": null}, "structure": {"cell": {"a": 10.062, "b": 5.812, "c": 18.932, "beta": 90.28}, "sites": [["Ba", "4i", 0.0029, 0, 0.8138], ["Ba", "4i", 0.3301, 0, 0.0619], ["Ba", "4i", 0.3329, 0, 0.456], ["Ba", "4i", 0.3351, 0, 0.6821], ["Fe", "2a", 0, 0, 0], ["Nb", "4i", 0.001, 0, 0.6145], ["Nb", "4i", 0.3311, 0, 0.2539], ["Nb", "4i", 0.3362, 0, 0.878], ["O", "4i", 0.1643, 0, 0.5707], ["O", "4i", 0.1669, 0, 0.3075], ["O", "4i", 0.1771, 0, 0.9333], ["O", "4i", 0.4943, 0, 0.1874], ["O", "8j", 0.0809, 0.2453, 0.4294], ["O", "8j", 0.0828, 0.2601, 0.066], ["O", "8j", 0.0869, 0.2539, 0.6925], ["O", "8j", 0.2467, 0.2482, 0.1875]], "relaxed_in": "r²SCAN+U (U = 2.5 eV on Fe)", "starting_structure": "a calculated one from the Open Quantum Materials Database"}, "ground_state": {"method": "r²SCAN+U", "program": "our DFT code", "energy_above_hull_meV_per_atom": 0, "magnetic_order": "antiferromagnetic"}, "notes_on_the_results": {"notes": ["There are imaginary modes at 8 of the 8 wavevectors that were calculated. The lowest calculated mode is 712i cm⁻¹ at q = (1, 0, 1/2). It has 95% of its kinetic energy on O. O moves furthest. So the crystal, as calculated, would distort at 0 K. But the noise in the force constants is put at 0.17 eV/Å², far above the usual. With a Hubbard U that can mean that the slightest shifts rearrange the electrons, so that the forces aren't proportional to them. The size of that frequency then means little.", "The sums over the modes don't count as values, since they need every mode to be real. With every imaginary mode, which is 0.9% of all, taken as a real one of the same size, the sums over the zone give a mean frequency of 304 cm⁻¹, a zero-point energy of 56.5 meV per atom, and at 298 K an entropy of 23.8 and a heat capacity of 20.3 J/(K·mol of atoms). The lowest gap in the spectrum runs from 790 to 833 cm⁻¹.", "With a Hubbard U, so large an imaginary mode, beside unusually noisy force constants, probably means that the electrons' calculated state is itself unstable, or nearly so, to an order of charges or orbitals that its cell or symmetry leaves out. It then doesn't show that the real crystal distorts. So none of its frequencies counts as a value.", "The forces are those of its calculated antiferromagnetic order at 0 K.", "Its d or f orbitals are ordered, and how its modes split depends on which of their states the search found.", "The remaining notes are on the crystal's structure and ground state.", "The crystal's structure is within 0.1 Å of space group P-3m1.", "The crystal's relaxation began in space group P-3m1 with 39 atoms in the primitive cell, and didn't keep that symmetry."]}, "run_times": {"this_property": ["Our DFT code, r²SCAN+U single point, 183 runs (78 atoms, 36 k-points, spin-polarised): 4.4 to 22 min each on 16 vCPUs, summing to 31 h.", "Our DFT code, r²SCAN+U single point, 363 runs (156 atoms, 18 k-points, spin-polarised): 5.1 to 32 min each on 32 vCPUs, summing to 101 h.", "Our DFT code, PBEsol+U single point, 2 runs (78 atoms, 8 k-points, spin-polarised): 24 to 29 s each on 16 vCPUs (AMD EPYC).", "Our DFT code, PBEsol+U search for the lowest filling of the orbitals (78 atoms, 4 k-points, spin-polarised, light settings): 2.1 min on 16 vCPUs (AMD EPYC).", "Our DFT code, PBEsol+U relaxation, 2 runs (78 atoms, spin-polarised): 2.2 min (42 k-points, 2 steps) and 4.1 min (8 k-points, 22 steps) on 16 vCPUs (AMD EPYC).", "Our DFT code, PBEsol+U single point with band energies, 2 runs (78 atoms, 42 k-points, spin-polarised): 1.9 min (bands at 45 k-points) and 4.3 min (bands at 30 k-points) on 16 vCPUs.", "Our DFT code, PBEsol+U DFPT permittivity and Born charges with their ground state (78 atoms, 18 k-points, further k-points of its own for the field's response, spin-polarised): 58 min on 16 vCPUs (Intel Xeon).", "phonopy, phonon spectrum and thermal properties from given force constants (39 atoms): 75 s on 4 vCPUs (Intel Xeon).", "phonopy, phonon density of states from given force constants (39 atoms): 17 s on 4 vCPUs (Intel Xeon).", "phonopy, phonon dispersion from given force constants (39 atoms): 3 s on 4 vCPUs (Intel Xeon).", "Together these used 3739 vCPU-hours."]}}